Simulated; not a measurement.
{"formula": "RhGa3", "space_group": "P4_2/mnm", "property": "optical response and colour of a metal", "method": {"name": "r²SCAN", "program": "dft", "known_error": "In our tests on 21 metals, its reflectance near 633 nm missed the measured one by 4 percentage points in the median, but by 19 to 28 in copper, TiN and AuAl₂, and in an earlier test by 38 in VN."}, "notes": ["The spectrum is that of independent particles, without local fields or spin–orbit coupling. The free electrons' damping isn't calculated, but taken as 0.1 eV. The transitions between bands are smeared by 0.1 eV, and their lifetimes, which would smooth peaks and dips, are left out.", "A reflectance is a flat surface's at normal incidence, and the colour is that of its mirror reflection in daylight. They and ε are means over polarisations. The film is free-standing and has that mean ε, and the sunlight is AM1.5G. The sphere is far smaller than the wavelength, and a value for a range is a mean over photon energy.", "The lowest plasmon is taken as the first energy at which ε₁ rises through zero with an ε₂ under 2, or under 5 if that zero is sharp. The strongest peak of energy loss can lie far higher. Over 8 eV ε₁ often grazes zero, so the plasmon can be many eV wide, and another zero could have counted. Its energy hasn't been tested against measurement."], "structure": {"cell": {"a": 6.482, "c": 6.58}, "sites": [["Rh", "4f", 0.1597, 0.1597, 0], ["Ga", "4c", 0, 0.5, 0], ["Ga", "8j", 0.357, 0.357, 0.2489]], "relaxed_in": "r²SCAN", "starting_structure": "a calculated one from the Materials Project"}, "values": {"unscreened_plasma_energy_of_free_electrons_eV": 1.86, "least_unscreened_plasma_energy_over_polarisations_eV": 1.58, "polarisation_of_plasmon_and_onset": "along c", "lowest_plasmon_eV": 14.11, "interband_onset_eV": null, "reflectance_percent": {"450 nm": 52, "550 nm": 52, "633 nm": 50, "650 nm": 49}, "permittivity_at_633_nm": {"ε1": 18, "ε2": 23}, "interband_ε2": {"0.5 eV": 34, "0.75 eV": 44, "1 eV": 26, "1.25 eV": 17, "1.5 eV": 12, "2 eV": 23, "3 eV": 19, "5 eV": 12}, "colour_CIELAB": {"L*": 77, "a*": -3, "b*": -1, "C*": 3}, "sunlight_absorbed_by_an_opaque_piece_percent": 49, "daylight_through_a_10_nm_film_percent": 17, "width_of_hyperbolic_range_eV": 0.0, "absorption_of_a_small_sphere_in_water_um2_per_um3": {"400 to 700 nm": 9.3, "700 to 1350 nm": 4.6}, "mean_interband_ε2_from_800_to_2500_nm": 27}, "ground_state": {"method": "r²SCAN", "program": "dft", "energy_above_hull_meV_per_atom": 16, "magnetic_order": "none"}, "notes_on_the_results": {"notes": ["The free electrons' plasma energy is 1.86 eV (1.6 across c and 2.3 along c). The plasmon is given for light polarised along c, where the crystal conducts best. That polarisation's ε₁ first rises through zero at 0.28 eV, but with an ε₂ of 36 that is too damped to count as a plasmon. The lowest zero that is sharp, or has little loss, is the plasmon at 14.11 eV.", "Up to 8 eV, the mean ε₂ of the transitions between bands has local peaks of 47 at 0.7 eV and 26 at 2.4 eV. For light polarised along c, the ε₂ of the transitions between bands is already over 1 at 0.3 eV, the lowest energy that is looked at, so no onset is given. A clear window, in which it stays under 1 just above the plasmon, is looked for only where the plasmon lies under 5 eV.", "At 633 nm, by axis, ε is 21 + 28i across c and 10 + 12i along c. Depending on the polarisation, it reflects 55% across c and 40% along c, a contrast of 15 points.", "Between 0.5 and 5 eV, a small sphere of it in water absorbs with its most prominent peak at 1.48 eV, where its cross-section for each volume is 6.9 μm² per μm³ and ε is −1.3 + 10i for the polarisation that absorbs most. By 5 eV that cross-section has risen further, to 46. The sphere's plasmon needs ε₁ near −3.5 and a small ε₂.", "From 0.77 eV to 1.50 eV, ε₁ is negative for one polarisation and positive for another, and that is the widest of several such stretches. But to count as hyperbolic it has to be larger in size than ε₂ in both, and no such range is 0.05 eV wide. Within that stretch it comes nearest at 1.36 eV, where ε is 17 + 13i across c and −7.2 + 15i along c.", "The remaining notes are on the crystal's structure and ground state.", "Another structure of this formula, in space group Cmcm, lies 16 meV per atom below the crystal."]}, "run_times": {"this_property": ["r²SCAN single point with independent-particle optics (16 atoms, 250 k-points, 102 empty bands): 42 min on 4 vCPUs (AMD EPYC)."]}}